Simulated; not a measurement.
{"formula": "Ca2ThSi8O20", "space_group": "I422", "property": "effective masses", "method": {"name": "r²SCAN without spin–orbit coupling or phonons, as the bare bands' conductivity masses, averaged over each edge's carriers at 300 K", "program": "The DFT code and BoltzTraP2 26.3.1"}, "notes": ["A carrier's mass is the harmonic mean over directions.", "The distance to the next band is the least at one k-point, among the states within 0.1 eV of the edge.", "In reality an actinide's 5f bands are much changed by spin–orbit coupling and by correlation, which are left out, so the figures for any edge that is made of them are only a rough guide.", "The remaining notes are on the crystal's structure and ground state.", "The gap in r²SCAN is typically 20 to 30% too narrow, by our tests."], "caution": "Some of these results are doubtful; see the notes after them.", "structure": {"cell": {"a": 7.478, "c": 15.041}, "sites": [["Ca", "4c", 0, 0.5, 0], ["Th", "2a", 0, 0, 0], ["Si", "16k", 0.1674, 0.2479, 0.6474], ["O", "8j", 0.2037, 0.7037, 0.25], ["O", "16k", 0.0485, 0.2463, 0.3733], ["O", "16k", 0.106, 0.2569, 0.9193]], "relaxed_in": "r²SCAN", "starting_structure": "a measured one from the Crystallography Open Database"}, "values": {"electron_mass_mₑ": 0.55, "electron_masses_by_direction_mₑ": {"in the ab plane": 0.56, "along c": 0.53}, "electron_density_of_states_mass_mₑ": 0.54, "effective_density_of_conduction_states_at_300_K_per_cm3": 1e+19, "conduction_bottom_at": "Γ", "distance_to_the_next_conduction_band_eV": 1.0, "hole_mass_mₑ": 6.4, "hole_masses_by_direction_mₑ": {"in the ab plane": 22, "along c": 2.6}, "hole_density_of_states_mass_mₑ": 14, "effective_density_of_valence_states_at_300_K_per_cm3": 1.3e+21, "valence_top_at": "Γ", "distance_to_the_next_valence_band_eV": 0.0}, "ground_state": {"method": "r²SCAN", "program": "dft", "energy_above_hull_meV_per_atom": 0, "magnetic_order": "none"}, "notes_on_the_results": {"on_the_method": {"known_error": "We have no test on bands as narrow as its holes', whose masses depend strongly on the functional, and whose real carriers often hop as small polarons."}}, "run_times": {"this_property": ["r²SCAN single point with band energies, 5 runs (31 atoms, 3×3×3 k-mesh): from 16 s (bands at 20 k-points) to 83 s (bands at 320 k-points) on 16 vCPUs (AMD EPYC), summing to 4.2 min.", "BoltzTraP2, band interpolation and Boltzmann transport (31 atoms, 7 bands, 218 irreducible k-points): 6 s on 4 vCPUs (AMD EPYC).", "Together these used 67 vCPU-minutes."]}}